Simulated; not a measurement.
{"material": "amorphous Si₅₂Na₃₁Ti₁₇ oxide", "family": "silicate glasses and oxynitrides", "design": {"base": "Si", "second": "Ti", "second_percent": 17, "third": "Na", "third_percent": 31, "fourth": null, "fourth_percent": 0, "nitrogen": 0}, "nominal_atomic_percent": {"Na": 12.23, "O": 60.55, "Si": 20.51, "Ti": 6.71}, "method": "One cell of this glass, which learned potentials quenched from the melt and DFT then relaxed. One cell's values scatter about the glass's. Springs kept the hot anions from pairing. So fast a quench leaves more disorder than a real glass has, and the composition may really crystallise or unmix. VASP then calculated the cells in r²SCAN+rVV10 at one k-point, without spin. A cell counts as relaxed if no force is over 0.15 eV/Å. A learned potential proposes how the ions follow a strain or a field, and directions in which it slides are pinned. That can leave one cell's modulus a fifth too high. The moduli are Voigt's averages, an upper bound. Neighbours are counted within 1.32 times the cation's usual distance to its three nearest anions, and their means are over the cations. The mean bond length averages each kind of bond's median. The formation energy is from the elements' crystals and molecules, whose runs had their own cutoff and k-meshes, with no correction. The electrons' responses are plain r²SCAN's. The spectrum is of independent electrons on a finer mesh, with the empty bands raised by HSE06's shift. Tauc's line is fitted where α is 30,000 to 200,000 per cm, and no gap is given where it ends well below the cells' lowest transitions. The index is at 633 nm, from ε∞ in a finite field, with that spectrum's dispersion.", "check_against_measurements": {"summary": "Against measurements on dense films and bulk glasses of oxides and oxynitrides, this method's mean error, and its root-mean-square error in a change, were: density 1% low and 5% (45 cases); Young's modulus 18% low and 21% (29 cases); index 1% high and 3% (34 cases); dielectric constant κ 3% low and 37% (76 cases); Tauc gap 13% low and 23% (31 cases, and 1 with no value). Over amorphous materials of all sorts, they were 1% high and 2% for 50 bond lengths, and 1% high and 13% for 53 coordination numbers. No formation energy or thermal conductivity was compared.", "properties": {"density": {"bar": "met", "least_change_taken_as_resolved": "12%"}, "Young's modulus": {"bar": "missed, with an error in a change of 21% (23% among films), against a bar of 11% and 64% for predicting no change", "least_change_taken_as_resolved": "26%"}, "refractive index": {"bar": "missed, with an error in a change of 4.1% among films, against a bar of 3.5% and 19% for predicting no change", "least_change_taken_as_resolved": "7%"}, "dielectric constant κ": {"bar": "missed, with an error in a change of 37% (45% among films), against a bar of 15% and 90% for predicting no change", "least_change_taken_as_resolved": "57%"}, "Tauc gap": {"bar": "missed, with an error in a change of 23%, against a bar of 9% and 39% for predicting no change", "least_change_taken_as_resolved": "26%"}, "mean bond length": {"bar": "missed, with an error in a change of 2.7% among films, against a bar of 2% and 22% for predicting no change", "least_change_taken_as_resolved": "4%"}, "mean coordination number": {"bar": "missed, with an error in a change of 13% (15% among films), against a bar of 10% and 69% for predicting no change", "least_change_taken_as_resolved": "17%"}}}, "atoms_in_the_cell": {"Na": 12, "O": 58, "Si": 20, "Ti": 6}, "density_g_per_cm3": 2.637, "youngs_modulus_gpa": 64.229, "mean_coordination": 4.395, "mean_bond_length_angstrom": 1.944, "formation_energy_ev_per_atom": -2.887, "bulk_modulus_gpa": 42.427, "shear_modulus_gpa": 25.739, "failures": [], "structure_from_the_learned_potential": {"cubic_cell_side_angstrom": 10.866, "positions_angstrom": {"Na": [[5.864, 8.753, 10.574], [4.082, 3.304, 2.933], [8.424, 9.22, 8.525], [5.394, 1.032, 9.932], [7.621, 2.821, 7.994], [0.752, 4.719, 4.606], [2.266, 6.13, 0.852], [9.723, 8.082, 0.056], [1.973, 8.585, 3.45], [2.383, 9.077, 0.303], [0.109, 4.151, 8.257], [0.305, 0.672, 9.133]], "O": [[0.63, 4.259, 10.604], [7.672, 7.604, 9.906], [3.766, 4.359, 5.064], [0.123, 7.62, 7.139], [9.586, 0.871, 0.461], [0.056, 6.815, 4.081], [3.553, 6.7, 6.658], [6.521, 8.325, 1.831], [7.692, 8.814, 4.036], [4.32, 10.772, 7.177], [3.909, 7.529, 1.166], [8.917, 9.647, 1.765], [2.574, 10.65, 5.205], [1.119, 10.085, 7.322], [6.171, 6.103, 6.116], [8.913, 7.221, 2.347], [1.601, 4.298, 6.635], [6.541, 10.493, 8.602], [4.248, 9.555, 3.034], [8.716, 6.666, 5.415], [7.23, 4.721, 9.366], [8.926, 9.253, 6.234], [6.245, 9.114, 6.307], [0.165, 0.884, 5.485], [2.042, 8.075, 8.885], [6.092, 3.665, 1.875], [9.653, 2.315, 9.095], [10.602, 9.284, 9.325], [0.652, 10.722, 1.94], [5.856, 0.756, 2.703], [3.641, 7.204, 4.069], [5.042, 3.444, 10.089], [4.48, 10.568, 0.558], [3.156, 0.992, 2.445], [9.145, 3.47, 0.638], [7.268, 5.531, 0.773], [1.43, 1.838, 0.57], [2.746, 4.016, 1.329], [9.505, 0.878, 3.195], [0.398, 9.237, 4.873], [9.555, 5.79, 10.179], [3.691, 5.696, 9.437], [10.536, 5.317, 1.882], [7.021, 2.596, 4.349], [9.745, 2.953, 4.768], [5.68, 6.136, 3.395], [8.008, 4.233, 6.172], [8.306, 4.678, 3.534], [7.348, 2.118, 10.446], [4.865, 1.238, 4.965], [0.637, 7.725, 1.617], [7.322, 0.245, 5.058], [2.592, 3.21, 9.547], [4.82, 8.499, 8.455], [4.186, 3.879, 7.59], [2.897, 2.057, 6.337], [0.927, 2.121, 3.251], [8.374, 6.252, 7.842]], "Si": [[10.521, 6.844, 2.511], [7.952, 8.52, 2.488], [8.051, 6.141, 9.466], [3.692, 0.723, 5.936], [8.974, 2.151, 10.513], [1.611, 1.211, 2.058], [9.862, 0.073, 1.831], [7.732, 5.871, 6.414], [3.035, 3.696, 6.414], [3.906, 4.106, 9.16], [1.05, 10.411, 5.732], [10.114, 4.753, 0.428], [0.703, 8.731, 8.208], [10.518, 1.673, 4.188], [7.551, 9.555, 5.453], [4.487, 10.857, 2.106], [6.293, 1.161, 4.219], [8.245, 3.594, 4.69], [5.531, 9.751, 7.651], [1.933, 3.355, 0.172]], "Ti": [[6.627, 3.819, 0.053], [4.539, 6.08, 5.139], [4.79, 7.791, 2.596], [10.115, 7.84, 5.576], [6.911, 5.17, 2.462], [3.567, 7.184, 8.319]]}}, "structure_relaxed_by_dft": {"cubic_cell_side_angstrom": 10.894, "positions_angstrom": {"Na": [[5.817, 8.607, 10.711], [3.948, 3.291, 2.993], [8.413, 9.289, 8.616], [5.446, 0.97, 9.935], [7.619, 2.771, 8.077], [0.277, 5.025, 5.029], [2.353, 6.121, 0.863], [9.761, 8.095, 0.025], [1.948, 8.645, 3.551], [2.363, 9.047, 0.325], [0.228, 3.989, 8.334], [0.274, 0.654, 9.268]], "O": [[0.624, 4.297, 10.643], [7.657, 7.591, 9.936], [3.846, 4.438, 5.068], [0.157, 7.746, 7.054], [9.55, 0.837, 0.491], [0.077, 7.028, 4.015], [3.633, 6.703, 6.732], [6.572, 8.408, 2.029], [8.053, 8.531, 4.182], [4.271, 10.756, 7.132], [3.984, 7.54, 1.211], [8.962, 9.688, 1.899], [2.534, 10.712, 5.163], [1.096, 10.211, 7.325], [6.328, 6.176, 6.074], [9.016, 7.223, 2.176], [1.615, 4.298, 6.619], [6.585, 10.617, 8.428], [4.223, 9.624, 3.013], [9.029, 6.432, 5.552], [7.198, 4.706, 9.456], [8.856, 9.238, 6.379], [6.181, 9.118, 6.209], [0.192, 1.046, 5.511], [2.077, 8.172, 8.831], [5.963, 3.599, 1.893], [9.654, 2.33, 9.192], [10.628, 9.302, 9.316], [0.655, 10.77, 1.926], [5.849, 0.767, 2.574], [3.702, 7.349, 4.201], [4.987, 3.394, 10.055], [4.454, 10.528, 0.487], [3.167, 1.015, 2.36], [9.224, 3.441, 0.755], [7.117, 5.515, 0.825], [1.406, 1.856, 0.516], [2.815, 3.994, 1.244], [9.578, 0.964, 3.213], [0.275, 9.426, 4.87], [9.505, 5.775, 10.331], [3.707, 5.725, 9.464], [10.631, 5.315, 1.946], [7.112, 2.466, 4.329], [9.794, 3.08, 4.701], [5.615, 6.152, 3.422], [7.968, 4.131, 6.201], [8.18, 4.712, 3.577], [7.345, 2.151, 10.548], [4.935, 1.122, 4.912], [0.723, 7.721, 1.512], [7.352, 0.02, 4.755], [2.526, 3.265, 9.49], [4.895, 8.546, 8.475], [4.188, 3.923, 7.575], [2.997, 2.101, 6.23], [0.985, 2.164, 3.212], [8.421, 6.142, 7.922]], "Si": [[10.621, 6.888, 2.445], [8.069, 8.476, 2.554], [8.055, 6.114, 9.533], [3.711, 0.71, 5.873], [8.978, 2.168, 10.619], [1.614, 1.233, 2.011], [9.892, 0.095, 1.882], [7.848, 5.792, 6.457], [3.066, 3.737, 6.367], [3.876, 4.131, 9.138], [1.011, 10.55, 5.735], [10.154, 4.746, 0.506], [0.716, 8.816, 8.171], [10.6, 1.792, 4.17], [7.565, 9.47, 5.439], [4.471, 10.885, 2.027], [6.325, 1.07, 4.099], [8.231, 3.57, 4.684], [5.531, 9.789, 7.588], [1.928, 3.37, 0.122]], "Ti": [[6.516, 3.804, 0.063], [4.622, 6.148, 5.19], [4.794, 7.852, 2.679], [10.08, 7.962, 5.536], [6.761, 5.095, 2.489], [3.611, 7.247, 8.366]]}}, "run_times": ["melt and quench on the learned potential PET-MAD-S 1.6 (with VASP's single points, to correct its pressure), 6 runs (96 to 99 atoms): 7,963 to 9,892 s each on 4 vCPUs (AMD EPYC).", "r²SCAN+rVV10 relaxation in VASP, 6 runs (96 to 99 atoms): 1,122 to 2,934 s each on 16 vCPUs (AMD EPYC).", "r²SCAN response to a field in VASP, 4 runs (99 atoms): 1,864 to 2,455 s each on 16 vCPUs (AMD EPYC).", "r²SCAN response to a field in VASP (again, by damped steps, as the Born charges had missed their sum rule), 3 runs (99 atoms): 1,581 to 2,019 s each on 16 vCPUs (AMD EPYC).", "r²SCAN+rVV10 force constants in VASP, 4 runs (99 atoms): 866 to 1,626 s each on 16 vCPUs (AMD EPYC).", "r²SCAN+rVV10 elastic constants in VASP, 6 runs (96 to 99 atoms): 1,762 to 2,289 s each on 16 vCPUs (AMD EPYC, Intel Xeon).", "HSE06 levels in VASP, 4 runs (99 atoms): 174 to 278 s each on 16 vCPUs (AMD EPYC).", "r²SCAN optical spectrum in VASP, 4 runs (99 atoms): 449 to 960 s each on 16 vCPUs (AMD EPYC, Intel Xeon)."]}